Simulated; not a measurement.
{"material": "amorphous SiO₂/largely crystalline HfO₂ with an oxide layer of 50% Ca and 50% Sc", "family": "dipole layers between amorphous silica and largely crystalline hafnia", "design": {"dopant": "Sc", "codopant": "Ca", "share": 50}, "added_cations_1e14_per_cm2": {"Ca": 3.63, "Sc": 3.63}, "method": "Learned potentials made this structure. NEP89 quenched the two films, and PET-MAD relaxed them, and then, with every mass set to 25 u, melted the middle of the stack at 5000 K, held it at 3200 K for 4.5 ps, cooled it to 1400 K in 9 ps and then to 100 K, and relaxed it. r²SCAN at 500 eV (PAW, Γ point, dipole correction) then relaxed it for up to 12 steps, towards 0.12 eV/Å. Atoms tagged 0 stayed where the potentials put them, and those tagged 2 moved as one body. The undoped stacks' and crystalline oxides' values were calculated beforehand in the DFT code, with the same PAW files. A threshold shift is the vacuum step of a blank, which is the same stack with a layer of HfO₂, less this stack's.", "check_against_measurements": "This method missed its check: for six elements, differences between mean shifts were 0.32 V off, where 0.25 was allowed and predicting no change gives 0.44. That supports a large change's direction, and not its size. The other quantities are unchecked. No measured shift was compared for Ca. Measured with Sc alone, in other stacks: −0.05 V for a whole film of its oxide, with fixed charge taken out (Adachi et al., ECS Transactions 11(4), 157, 2007).", "limits": "There is no silicon channel, gate metal or fixed charge, and the layer was put at the interface by hand. The potentials have no explicit long-range electrostatics. PET-MAD's energies favour large dipoles more than r²SCAN's do, so it probably exaggerates differences between layers. The slab's free faces can set its gap. The melt's height is fixed by an assumed volume for each oxide, which the added thickness mostly repeats.", "note": "This is one small glass. Its step scatters from glass to glass by 0.6 to 1.2 V, depending on the layer, so only the mean of many is a prediction. A state's shares are as the DFT code divides it among the atoms, and another division would give other shares.", "zero_of_the_shifts": "The blank only adds HfO₂ to HfO₂, which should shift nothing, yet its vacuum step lies 0.26 ± 0.05 V from that of the stack with no layer, for an unknown cause. So the zero of these shifts is unsure by about that much, and those from the blank were mostly more negative than the measured ones.", "threshold_shift_of_all_cells_V": {"mean": -0.496, "standard_error": 0.076, "cells": 128, "mean_from_the_stack_with_no_layer": -0.231}, "r2SCAN": {"vacuum_step_hafnia_less_silica_eV": -1.826, "slab_gap_eV": 3.864, "highest_filled_state_shares": {"O": 0.95, "Si": 0.03, "Hf": 0.0, "Ca": 0.02, "Sc": 0.0}, "lowest_empty_state_shares": {"O": 0.41, "Si": 0.01, "Hf": 0.36, "Ca": 0.0, "Sc": 0.22}, "threshold_shift_V": 0.723, "largest_force_left_eV_per_angstrom": 0.074, "dopants": {"Ca": {"effective_coordination_number": 4.89, "oxygen_bond_angstrom": 2.353, "share_of_its_oxygens_on_Si": 0.78, "share_of_its_oxygens_on_Hf": 0.22}, "Sc": {"effective_coordination_number": 4.59, "oxygen_bond_angstrom": 2.055, "share_of_its_oxygens_on_Si": 0.56, "share_of_its_oxygens_on_Hf": 0.44}}, "Si_O_Si_bridges": 40, "oxygens_on_one_Si": 16, "O_O_bonds": 0}, "structure_from_the_learned_potentials": {"cell_angstrom": [10.5, 10.5, 29.0], "elements": "O Si O Si O O Si Si O Si O Si O O O O Si O O O O Si Si O O O Si O O O O O Si O O O O Si O O O O Si O O Si Si Si O O O Si O O Si O O O O O O Si Si O O O O O Si Si Si Si O O O O O Hf O Hf O Hf O O O O Hf O O O Hf O O O Hf Hf O O O O O Hf O O O Hf O O O O O Hf Hf Hf Hf Hf Hf O O Hf O O O O Hf Hf O Hf O O Hf O Hf O O O O Hf Hf Hf O O O O O Ca O Ca Ca O Sc O O O O O Ca Sc Sc Sc O O", "tags": "110001111000001110101000011001101010100010010100000011001001111111111100121211121111221212211211111221221222122112122122212212122222111122121211111111111111111111", "positions_angstrom": [[0.92, 5.535, 14.072], [6.255, 2.315, 11.209], [5.775, 4.204, 5.726], [0.482, 7.724, 6.37], [7.397, 4.171, 7.736], [2.916, 3.353, 10.018], [5.549, 8.96, 11.254], [5.976, 9.117, 14.339], [2.033, 0.003, 15.886], [7.151, 4.893, 6.29], [1.87, 5.605, 8.605], [2.647, 4.184, 8.615], [4.549, 8.046, 6.628], [10.038, 4.964, 7.601], [6.745, 2.801, 9.743], [7.69, 1.564, 11.628], [6.603, 6.604, 9.91], [0.224, 9.252, 5.825], [7.879, 7.563, 9.582], [6.677, 8.81, 7.74], [5.534, 9.446, 12.795], [1.114, 0.074, 6.278], [10.056, 5.0, 5.97], [2.691, 8.866, 8.531], [0.391, 0.531, 7.646], [9.25, 9.989, 15.915], [3.288, 1.89, 10.746], [0.072, 7.45, 7.945], [1.223, 1.496, 5.497], [10.111, 5.917, 10.102], [3.608, 5.038, 14.522], [8.544, 4.627, 5.466], [2.641, 9.454, 10.045], [0.797, 4.043, 5.49], [2.785, 1.907, 12.266], [3.434, 2.932, 5.781], [6.681, 9.725, 10.303], [5.918, 7.465, 7.259], [4.088, 4.281, 7.88], [10.306, 6.548, 5.488], [2.217, 0.382, 19.757], [8.363, 1.619, 7.831], [0.286, 5.98, 8.626], [9.196, 3.476, 10.319], [2.669, 10.062, 6.331], [5.742, 1.102, 16.427], [9.507, 0.617, 8.454], [7.537, 9.067, 9.086], [5.611, 6.534, 8.551], [2.092, 7.518, 6.318], [8.942, 9.605, 8.558], [4.738, 3.371, 6.684], [10.214, 2.163, 12.289], [9.804, 1.009, 10.013], [7.131, 2.637, 8.221], [1.788, 3.089, 7.743], [7.392, 5.32, 10.473], [5.706, 2.26, 7.454], [6.842, 6.506, 6.322], [5.817, 2.532, 15.7], [4.114, 9.207, 10.638], [9.146, 2.043, 11.09], [9.152, 9.057, 14.57], [4.515, 0.818, 17.512], [4.884, 1.511, 10.757], [1.52, 8.868, 11.04], [5.813, 7.345, 11.126], [2.48, 0.62, 10.034], [2.073, 4.621, 14.8], [8.943, 4.981, 10.835], [1.808, 2.898, 6.106], [3.081, 8.616, 6.965], [1.88, 4.987, 16.362], [2.054, 9.105, 23.53], [5.634, 2.836, 19.634], [5.554, 9.103, 23.526], [7.242, 8.519, 17.866], [0.277, 7.096, 19.462], [0.023, 8.142, 17.531], [3.805, 2.705, 23.093], [9.072, 2.824, 19.607], [3.778, 1.724, 19.382], [7.386, 3.219, 17.697], [5.49, 5.553, 19.914], [3.807, 4.175, 21.702], [7.307, 4.174, 21.711], [5.574, 4.386, 18.317], [2.063, 6.662, 23.475], [2.197, 5.581, 19.825], [0.304, 4.178, 21.714], [7.304, 2.701, 23.097], [2.038, 7.606, 15.98], [5.514, 8.085, 19.718], [9.054, 6.661, 23.482], [3.752, 7.06, 19.381], [0.384, 1.611, 19.39], [9.062, 8.152, 19.588], [10.062, 9.538, 13.322], [3.894, 8.573, 17.711], [2.058, 3.854, 23.522], [7.308, 1.449, 21.511], [5.554, 9.526, 18.285], [3.813, 6.703, 21.516], [0.297, 1.452, 21.516], [7.229, 5.659, 18.006], [5.557, 5.292, 21.999], [0.302, 9.423, 21.717], [7.307, 6.701, 21.52], [8.994, 5.613, 19.902], [3.803, 9.423, 21.71], [9.052, 3.852, 23.53], [9.074, 4.408, 18.231], [1.979, 4.274, 18.268], [3.806, 7.954, 23.103], [1.908, 9.214, 17.241], [0.304, 7.957, 23.11], [9.054, 5.293, 22.006], [2.025, 2.834, 19.719], [5.556, 1.409, 23.462], [7.305, 7.953, 23.107], [3.803, 1.448, 21.511], [8.864, 0.286, 19.665], [7.307, 9.421, 21.712], [5.556, 6.659, 23.476], [9.074, 9.535, 17.929], [0.303, 2.705, 23.1], [3.778, 3.344, 17.986], [5.556, 0.037, 21.993], [0.307, 6.704, 21.525], [9.052, 9.104, 23.534], [2.053, 0.04, 21.999], [5.552, 3.851, 23.523], [7.318, 7.039, 19.436], [5.554, 0.298, 19.853], [0.344, 3.027, 17.812], [0.27, 5.643, 18.1], [2.053, 1.413, 23.467], [9.053, 0.041, 22.0], [7.363, 1.759, 19.365], [2.058, 5.294, 22.0], [4.18, 5.909, 17.712], [9.051, 1.41, 23.474], [9.104, 2.615, 14.773], [6.974, 0.638, 17.519], [1.995, 8.1, 19.331], [4.228, 2.83, 13.749], [1.573, 3.108, 14.51], [0.181, 7.336, 12.584], [1.05, 0.322, 12.183], [5.161, 7.884, 14.972], [7.721, 3.557, 15.594], [7.562, 8.923, 14.24], [0.298, 0.225, 17.941], [9.304, 5.137, 12.399], [5.656, 10.434, 15.303], [9.104, 4.883, 16.206], [0.348, 1.395, 15.86], [3.817, 6.763, 15.836], [0.213, 6.451, 16.055], [10.249, 3.7, 13.557], [5.873, 3.263, 12.421], [9.671, 7.525, 14.793]]}, "structure_after_r2SCAN": {"cell_angstrom": [10.5, 10.5, 29.0], "elements": "O Si O Si O O Si Si O Si O Si O O O O Si O O O O Si Si O O O Si O O O O O Si O O O O Si O O O O Si O O Si Si Si O O O Si O O Si O O O O O O Si Si O O O O O Si Si Si Si O O O O O Hf O Hf O Hf O O O O Hf O O O Hf O O O Hf Hf O O O O O Hf O O O Hf O O O O O Hf Hf Hf Hf Hf Hf O O Hf O O O O Hf Hf O Hf O O Hf O Hf O O O O Hf Hf Hf O O O O O Ca O Ca Ca O Sc O O O O O Ca Sc Sc Sc O O", "tags": "110001111000001110101000011001101010100010010100000011001001111111111100121211121111221212211211111221221222122112122122212212122222111122121211111111111111111111", "positions_angstrom": [[1.007, 5.764, 13.783], [6.312, 2.339, 11.212], [5.775, 4.204, 5.726], [0.482, 7.724, 6.37], [7.397, 4.171, 7.736], [2.94, 3.38, 10.02], [5.556, 9.016, 11.222], [6.041, 9.279, 14.233], [2.128, 0.283, 15.569], [7.151, 4.893, 6.29], [1.87, 5.605, 8.605], [2.647, 4.184, 8.615], [4.549, 8.046, 6.628], [10.038, 4.964, 7.601], [6.78, 2.807, 9.741], [7.747, 1.597, 11.638], [6.577, 6.625, 9.916], [0.224, 9.252, 5.825], [7.869, 7.567, 9.593], [6.677, 8.81, 7.74], [5.515, 9.597, 12.725], [1.114, 0.074, 6.278], [10.056, 5.0, 5.97], [2.691, 8.866, 8.531], [0.391, 0.531, 7.646], [9.343, 10.245, 15.656], [3.352, 1.923, 10.722], [0.072, 7.45, 7.945], [1.223, 1.496, 5.497], [10.092, 5.946, 10.096], [3.703, 5.242, 14.218], [8.544, 4.627, 5.466], [2.665, 9.499, 10.012], [0.797, 4.043, 5.49], [2.854, 1.941, 12.239], [3.434, 2.932, 5.781], [6.697, 9.762, 10.283], [5.918, 7.465, 7.259], [4.088, 4.281, 7.88], [10.306, 6.548, 5.488], [2.336, 0.742, 19.498], [8.363, 1.619, 7.831], [0.286, 5.98, 8.626], [9.202, 3.514, 10.3], [2.669, 10.062, 6.331], [5.864, 1.378, 16.198], [9.507, 0.617, 8.454], [7.537, 9.067, 9.086], [5.611, 6.534, 8.551], [2.092, 7.518, 6.318], [8.942, 9.605, 8.558], [4.738, 3.371, 6.684], [10.298, 2.269, 12.239], [9.828, 1.038, 10.001], [7.131, 2.637, 8.221], [1.788, 3.089, 7.743], [7.346, 5.321, 10.442], [5.706, 2.26, 7.454], [6.842, 6.506, 6.322], [5.919, 2.768, 15.417], [4.127, 9.22, 10.593], [9.194, 2.082, 11.08], [9.199, 9.287, 14.334], [4.623, 1.153, 17.272], [4.94, 1.537, 10.758], [1.532, 8.937, 10.998], [5.823, 7.396, 11.139], [2.541, 0.665, 9.997], [2.164, 4.876, 14.516], [8.896, 5.011, 10.802], [1.808, 2.898, 6.106], [3.081, 8.616, 6.965], [2.034, 5.319, 16.07], [2.178, 9.485, 23.247], [5.752, 3.196, 19.377], [5.678, 9.483, 23.243], [7.36, 8.845, 17.606], [0.38, 7.416, 19.169], [0.114, 8.432, 17.256], [3.928, 3.086, 22.809], [9.184, 3.181, 19.312], [3.897, 2.072, 19.11], [7.468, 3.554, 17.412], [5.628, 5.92, 19.635], [3.931, 4.555, 21.418], [7.43, 4.554, 21.428], [5.684, 4.73, 18.061], [2.186, 7.042, 23.192], [2.302, 5.936, 19.547], [0.427, 4.558, 21.431], [7.427, 3.081, 22.814], [2.125, 7.902, 15.705], [5.624, 8.433, 19.444], [9.177, 7.041, 23.199], [3.846, 7.428, 19.107], [0.498, 1.949, 19.102], [9.18, 8.504, 19.332], [10.021, 9.746, 13.038], [3.973, 8.921, 17.485], [2.181, 4.234, 23.239], [7.432, 1.829, 21.228], [5.662, 9.842, 18.01], [3.936, 7.084, 21.233], [0.42, 1.832, 21.233], [7.345, 5.996, 17.713], [5.68, 5.673, 21.716], [0.425, 9.804, 21.434], [7.431, 7.082, 21.237], [9.112, 5.965, 19.604], [3.926, 9.804, 21.427], [9.176, 4.233, 23.247], [9.177, 4.732, 17.929], [2.094, 4.604, 17.997], [3.929, 8.335, 22.82], [2.006, 9.511, 16.944], [0.428, 8.337, 22.827], [9.178, 5.674, 21.723], [2.132, 3.188, 19.445], [5.679, 1.79, 23.179], [7.428, 8.334, 22.823], [3.927, 1.829, 21.228], [9.003, 0.651, 19.397], [7.43, 9.801, 21.429], [5.679, 7.04, 23.193], [9.192, 9.85, 17.683], [0.426, 3.086, 22.817], [3.897, 3.674, 17.712], [5.679, 0.417, 21.71], [0.43, 7.084, 21.242], [9.176, 9.485, 23.251], [2.176, 0.421, 21.716], [5.675, 4.232, 23.24], [7.432, 7.379, 19.15], [5.682, 0.644, 19.576], [0.474, 3.336, 17.519], [0.389, 5.943, 17.811], [2.176, 1.794, 23.184], [9.176, 0.421, 21.717], [7.474, 2.106, 19.09], [2.181, 5.674, 21.717], [4.253, 6.226, 17.473], [9.174, 1.791, 23.19], [9.143, 2.829, 14.627], [7.103, 0.971, 17.28], [2.078, 8.447, 19.061], [4.243, 2.96, 13.667], [1.661, 3.352, 14.336], [0.163, 7.542, 12.322], [1.134, 0.434, 12.11], [5.279, 8.026, 14.87], [7.772, 3.87, 15.298], [7.613, 9.089, 14.073], [0.435, 0.519, 17.677], [9.204, 5.209, 12.369], [5.759, 10.584, 15.218], [9.226, 5.162, 15.901], [0.43, 1.658, 15.628], [3.835, 6.935, 15.574], [0.316, 6.724, 15.787], [10.318, 3.887, 13.416], [5.946, 3.331, 12.387], [9.766, 7.775, 14.545]]}, "run_times": ["melt and quench of 2 cells with the learned potential PET-MAD, 64 runs (162 atoms): 2,606 to 8,072 s each on 4 vCPUs (AMD EPYC, Intel Xeon).", "r²SCAN relaxation, 128 runs (162 atoms): 84 to 991 s each on 16 vCPUs (AMD EPYC, Intel Xeon).", "HSE06 single point, 4 runs (162 atoms): 425 to 813 s each on 16 vCPUs (AMD EPYC, Intel Xeon)."]}